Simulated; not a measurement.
{"formula": "Pd6CuBi", "space_group": "P4/mmm", "property": "optical response and colour of a metal", "method": {"name": "r²SCAN", "program": "dft", "known_error": "In our tests on 21 metals, its reflectance near 633 nm missed the measured one by 4 percentage points in the median, but by 19 to 28 in copper, TiN and AuAl₂, and in an earlier test by 38 in VN."}, "notes": ["The spectrum is that of independent particles, without local fields or spin–orbit coupling. The free electrons' damping isn't calculated, but taken as 0.1 eV. The transitions between bands are smeared by 0.1 eV, and their lifetimes, which would smooth peaks and dips, are left out.", "A reflectance is a flat surface's at normal incidence, and the colour is that of its mirror reflection in daylight. They and ε are means over polarisations. The film is free-standing and has that mean ε, and the sunlight is AM1.5G. The sphere is far smaller than the wavelength, and a value for a range is a mean over photon energy.", "The lowest plasmon is taken as the first energy at which ε₁ rises through zero with an ε₂ under 2, or under 5 if that zero is sharp."], "structure": {"cell": {"a": 4.036, "c": 7.707}, "sites": [["Pd", "1a", 0, 0, 0], ["Pd", "1b", 0, 0, 0.5], ["Pd", "4i", 0, 0.5, 0.2332], ["Cu", "1c", 0.5, 0.5, 0], ["Bi", "1d", 0.5, 0.5, 0.5]], "relaxed_in": "r²SCAN", "starting_structure": "a calculated one from the Alexandria database"}, "values": {"unscreened_plasma_energy_of_free_electrons_eV": 3.57, "least_unscreened_plasma_energy_over_polarisations_eV": 3.16, "polarisation_of_plasmon_and_onset": "along c", "lowest_plasmon_eV": null, "interband_onset_eV": null, "reflectance_percent": {"450 nm": 61, "550 nm": 64, "633 nm": 65, "650 nm": 65}, "permittivity_at_633_nm": {"ε1": -8.2, "ε2": 28}, "interband_ε2": {"0.5 eV": 103, "0.75 eV": 68, "1 eV": 46, "1.25 eV": 35, "1.5 eV": 32, "2 eV": 26, "3 eV": 12, "5 eV": 5.6}, "plasmonic_quality_−ε1/ε2_at_633_nm": 0.3, "colour_CIELAB": {"L*": 84, "a*": 0, "b*": 3, "C*": 3}, "sunlight_absorbed_by_an_opaque_piece_percent": 35, "daylight_through_a_10_nm_film_percent": 18, "width_of_hyperbolic_range_eV": 0.0, "absorption_of_a_small_sphere_in_water_um2_per_um3": {"400 to 700 nm": 14, "700 to 1350 nm": 4.1}, "mean_interband_ε2_from_800_to_2500_nm": 52}, "ground_state": {"method": "r²SCAN", "program": "dft", "energy_above_hull_meV_per_atom": 39, "magnetic_order": "none"}, "notes_on_the_results": {"notes": ["The free electrons' plasma energy is 3.57 eV (3.2 across c and 4.3 along c). The plasmon is given for light polarised along c, where the crystal conducts best. That polarisation's ε₁ first rises through zero at 7.54 eV, but with an ε₂ of 2.8 that is too damped to count as a plasmon. With such a loss a zero counts only if its width is under a fifth of its energy, and this one's width is 4.75 eV. That polarisation has no plasmon up to 24 eV.", "For light polarised along c, the ε₂ of the transitions between bands is already over 1 at 0.3 eV, the lowest energy that is looked at, so no onset is given.", "At 633 nm, depending on the polarisation, it reflects 63% across c and 68% along c, a contrast of 4 points by the unrounded values.", "The absorption of a small sphere of it in water has no strong, clear peak between 0.5 and 5 eV, but rises to 91 μm² per μm³ by 5 eV. The sphere's plasmon needs ε₁ near −3.5 and a small ε₂.", "From 7.55 eV to 7.74 eV, ε₁ is negative for one polarisation and positive for another. But to count as hyperbolic it has to be larger in size than ε₂ in both, and no such range is 0.05 eV wide. Within that stretch it comes nearest at 7.61 eV, where ε is −0.09 + 3.1i across c and 0.08 + 2.8i along c."]}, "run_times": {"this_property": ["r²SCAN single point with independent-particle optics (8 atoms, 486 k-points, 141 bands, k·p interpolation between the k-points): 1.7 min on 4 vCPUs (AMD EPYC)."]}}